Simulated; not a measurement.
{"formula": "Sc5Ti3N8", "space_group": "R-3m", "property": "surface energy and work function", "of": {"face": "(1 0 -1 1)", "terminations": ["half a plane of Sc2Ti2, with 4 N at 1.25 Å beneath it as cut", "half a plane of Sc2Ti2, with 4 N at 1.25 Å beneath it as cut"]}, "method": {"name": "r²SCAN on a slab", "program": "dft", "known_error": "In our r²SCAN tests, work functions were 0.2 eV too low on average and up to 0.7 (37 faces of 16 crystals), and five elements' mean surface energies within 21% of measurement; compounds' are untested."}, "notes": ["The surface stress is rough: in our test on one face of a metal, it went from 0.8 to 1.9 N/m with the mesh and the thickness.", "The cut leaves half of one plane on each side, and a face that ends in a whole plane can have very different values.", "The slab's two sides end in the same planes, but their atoms may lie differently, so its energy and stress are their means, and any pair of numbers has one for each.", "The slab is bare and stoichiometric. A learned potential (PET-OMat) chose its cut and starting positions, from which r²SCAN relaxed it, with its middle held. A reconstruction may have been missed, and no other thickness was tried."], "values": {"mean_surface_energy_J_per_m2": 3.28, "work_function_eV": [3.52, 3.57], "mean_tensile_surface_stress_averaged_over_directions_N_per_m": -1.6, "outer_atoms_move_out_from_slab_middle_A": [{"Sc": -0.17, "Ti": -0.36}, {"Sc": -0.14, "Ti": -0.37}]}, "structure": {"cell": {"a": 6.193, "c": 15.229}, "sites": [["Sc", "3a", 0, 0, 0], ["Sc", "3b", 0, 0, 0.5], ["Sc", "9d", 0.5, 0, 0.5], ["Ti", "9e", 0.5, 0, 0], ["N", "6c", 0, 0, 0.2545], ["N", "18h", 0.1632, 0.8368, 0.5868]], "relaxed_in": "r²SCAN", "starting_structure": "a calculated one from the Alexandria database", "slab": {"atoms": 48, "thickness_A": 15.2, "surface_cell": {"a": 6.19, "b": 6.21, "gamma": 119.9}}}, "ground_state": {"method": "r²SCAN", "program": "dft", "energy_above_hull_meV_per_atom": 4, "magnetic_order": "none"}, "notes_on_the_results": {"notes": ["The cut breaks 27.0 Sc–Ti (3.10 Å), 21.0 Sc–Sc (3.10 Å), 18.0 Sc–N (2.19 to 2.24 Å), 18.0 Ti–N (2.15 Å) and 12.0 Ti–Ti (3.10 Å) bonds per nm², for the two new faces together."]}, "run_times": {"this_property": ["The learned potential PET-OMat, first guess at the structure, which DFT may not use (16 atoms): 8 s on 4 vCPUs (AMD EPYC).", "The learned potential PET-OMat, screening and relaxations of candidate slabs, 3 runs (at most 112 atoms): from 40 s (1 face) to 1.7 min (13 faces) on 16 vCPUs (AMD EPYC), summing to 3.2 min.", "r²SCAN relaxation in a fixed cell (48 atoms, 36 k-points, cell with vacuum, 5 steps): 46 s on 16 vCPUs (AMD EPYC).", "r²SCAN single point, 2 runs: 31 s (16 atoms, 1,215 k-points) and 58 s (48 atoms, 81 k-points, cell with vacuum) on 16 vCPUs (AMD EPYC).", "r²SCAN relaxation in a fixed cell, 2 runs (48 atoms, 36 k-points, cell with vacuum): 57 s (5 steps) and 94 s (6 steps) on 16 vCPUs (AMD EPYC).", "r²SCAN single point, 4 runs: from 20 s (16 atoms, 1,053 k-points) to 2.3 min (48 atoms, 81 k-points, cell with vacuum) on 16 vCPUs (AMD EPYC), summing to 4.7 min.", "Together these used 3.4 vCPU-hours.", "These runs were for 3 cuts of its faces together."]}}